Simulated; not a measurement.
{"formula": "BaSr2RuO6", "space_group": "P2_1/c", "property": "magnetic moments under pressure", "method": {"name": "r²SCAN, from cells of slightly less and more volume with the shape and atoms relaxed, at 0 K", "program": "dft", "known_error": "In our tests of r²SCAN on three strongly magnetic metals, the net moment's fall with pressure was within 12% of the measured one in two of them, but three times too small in YFe₂, and in 29 crystals whose d ln m/d ln V was 1 or more, another meta-GGA found no magnetic order in half, and typically differed by a factor of two in the rest."}, "notes": ["The remaining notes are on the crystal's structure and ground state.", "Without a U, r²SCAN can turn an insulating oxide or halide with moments into a metal.", "r²SCAN can give a metal moments that are too large, or that the real one lacks, and can choose the wrong order."], "caution": "The crystal's structure or ground state is in some doubt; see the notes after the results.", "structure": {"cell": {"a": 5.837, "b": 6.291, "c": 10.181, "beta": 124.09}, "sites": [["Ba", "2a", 0, 0, 0], ["Sr", "4e", 0.2188, 0.0517, 0.7346], ["Ru", "2d", 0.5, 0, 0.5], ["O", "4e", 0.1851, 0.1616, 0.4607], ["O", "4e", 0.2669, 0.7488, 0.9145], ["O", "4e", 0.4078, 0.075, 0.293]], "relaxed_in": "r²SCAN", "starting_structure": "a calculated one from the Alexandria database"}, "values": {"log_moment_slope_with_log_volume": 0.21, "hydrostatic_bulk_modulus_GPa": 94.8}, "ground_state": {"method": "r²SCAN", "program": "dft", "energy_above_hull_meV_per_atom": 97, "magnetic_order": "ferromagnetic", "kind_of_order_is_decided_in_this_method": false}, "notes_on_the_results": {"notes": ["With 2% less and more volume (steps of 0.02 in ln V), and the shape and atoms relaxed, in the same magnetic order, the pressure changes by +2.00 and −1.79 GPa, which is a bulk modulus of 94.8 GPa. Each 1% of volume changes a by 0.21%, b by 0.33% and c by 0.41%, and the angles too.", "The integral of the spin density's size, which is 0.22 μB per atom, changes by −0.39% when squeezed and by +0.43% when stretched, so d ln m/d ln V is 0.21. The net moment doesn't change.", "The remaining notes are on the crystal's structure and ground state.", "The magnetic order is undecided, since the lowest states are too close to rank with confidence.", "The ground state leaves out spin–orbit coupling, which is strong on Ru, and can change or remove the moments, and with them the order and any gap."]}, "run_times": {"this_property": ["r²SCAN relaxation in a fixed cell, 9 runs (20 atoms, 280 k-points, spin-polarised): from 62 s (3 steps) to 2.1 min (5 steps) on 16 vCPUs (AMD EPYC), summing to 13 min."]}}